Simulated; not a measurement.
{"formula": "TlEuOs2O8", "space_group": "C2/c", "property": "band gap", "method": {"name": "HSE06, without phonons or spin–orbit coupling", "program": "dft", "known_error": "In our one test on a magnet of a 4d or 5d metal HSE06's gap was about 2 eV wider than the measured one, and in 44 magnetic insulators of 3d metals it missed by 0.7 eV on average."}, "notes": ["Whether the gap is direct is judged in the zone of the magnetic cell, which is twice as large as the crystal's primitive cell and folds its bands.", "Spin–orbit coupling, which is left out, may narrow or close this gap.", "In our tests on 202 insulators with thallium, it took 0.15 eV off the gap in the median, and up to 1.0.", "HSE06 with spin–orbit coupling isn't set up here for magnets.", "The remaining notes are on the crystal's structure and ground state.", "r²SCAN can make the volume of a compound of divalent Eu 5% too small. It also binds trivalent Eu too weakly, by about 0.6 eV for each Eu atom beyond its usual error, in our test against measurement.", "The magnetic orders were compared without spin–orbit coupling, which is strong on Os, and can change which is lowest.", "r²SCAN can give a metal moments that are too large, or that the real one lacks, and can choose the wrong order."], "caution": "Some of these results are doubtful; see the notes after them.", "structure": {"cell": {"a": 10.772, "b": 10.753, "c": 7.294, "beta": 130.54}, "sites": [["Tl", "4e", 0, 0.224, 0.25], ["Eu", "4e", 0, 0.7706, 0.25], ["Os", "8f", 0.1992, 0.4942, 0.7091], ["O", "8f", 0.0278, 0.3949, 0.985], ["O", "8f", 0.1246, 0.085, 0.6668], ["O", "8f", 0.1962, 0.4374, 0.4533], ["O", "8f", 0.2342, 0.1568, 0.1445]], "relaxed_in": "r²SCAN", "starting_structure": "a guess, made by putting other elements into another crystal's structure, and relaxing or resizing it with learned potentials"}, "values": {"band_gap_eV": 0.28, "gap_type": "indirect", "least_direct_gap_eV": 0.38, "band_gap_with_spin_orbit_eV": null}, "ground_state": {"method": "r²SCAN", "program": "dft", "energy_above_hull_meV_per_atom": 0, "band_gap_eV": 0.0, "band_gap_with_spin_orbit_eV": 0.0, "magnetic_order": "antiferromagnetic"}, "notes_on_the_results": {"notes": ["HSE06 can hold up moments and open a false gap in a compound of a 4d or 5d metal that is really a metal, as many ruthenates and molybdates are.", "The remaining notes are on the crystal's structure and ground state.", "Its Eu has a moment of about 6 μB, which marks it as trivalent, or nearly so. The real trivalent ion has no moment in its ground state, since its orbital moment, which is left out here, cancels its spin. r²SCAN also puts its one empty majority-spin 4f level at or just above the Fermi level, which closes any real gap or makes it far too narrow.", "r²SCAN puts europium's filled 4f states too high, which often closes a gap. In that functional the crystal's electrons nearly fill whole bands, so the real one may well be a semiconductor."]}, "run_times": {"this_property": ["HSE06 single point with band energies, 6 runs (48 atoms, 20 k-points, spin-polarised): from 3.1 min (bands at 5 k-points) to 4.5 min (bands at 9 k-points) on 32 vCPUs (Intel Xeon), summing to 23 min.", "PBEsol+U single point, 5 runs (48 atoms, 4 k-points, spin-polarised): 43 to 56 s each on 4 vCPUs (Intel Xeon), summing to 4.1 min.", "PBEsol+U search for the lowest filling of the orbitals (48 atoms, 4 k-points, spin-polarised, light settings): 2.7 min on 16 vCPUs (Intel Xeon).", "Together these used 13 vCPU-hours."]}}